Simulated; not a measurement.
{"formula": "SrFeF6", "space_group": "R-3m", "property": "magnetocrystalline anisotropy and orbital moments", "method": {"name": "r²SCAN with spin–orbit coupling, by second variation with a local stand-in for r²SCAN's exchange–correlation kernel in the spins' response", "program": "dft", "known_error": "On 20 ferromagnetic metals in our tests, given their measured structures and orders, it had the measured easy direction for 15 and the anisotropy constant within a factor of two for 10, but another order can reverse its sign."}, "notes": ["These values belong to the calculated collinear order, which may well not be the real one, and another order would have others.", "The finest k-mesh has 3,456 points, with 66 empty bands and a smearing of 0.1 eV.", "The remaining notes are on the crystal's structure and ground state.", "r²SCAN+U can choose the wrong magnetic order, or give one to a crystal that really has none."], "caution": "The crystal's structure or ground state is in some doubt; see the notes after the results.", "values": {"anisotropy_constant_MJ_per_m3": null}, "structure": {"cell": {"a": 7.169, "c": 6.764}, "sites": [["Sr", "3a", 0, 0, 0], ["Fe", "3b", 0, 0, 0.5], ["F", "18h", 0.1176, 0.8824, 0.6674]], "relaxed_in": "r²SCAN+U (U = 2.5 eV on Fe)", "starting_structure": "a calculated one, made by putting other elements into a structure from the Materials Project or the Crystallography Open Database and relaxing it with the learned potential PET-OMat"}, "ground_state": {"method": "r²SCAN+U", "program": "dft", "energy_above_hull_meV_per_atom": 11, "magnetic_order": "ferromagnetic", "kind_of_order_is_decided_in_this_method": false}, "notes_on_the_results": {"notes": ["None of the figures below is given as a value, since it is an oxide or a halide that comes out as a metal, which is often false and then spoils the anisotropy.", "Spin–orbit coupling is added to the collinear state by second variation. In r²SCAN the spin moments within atomic spheres are Fe 3.30, F 0.06 μB. This calculation leaves out the U, so its moments and gap differ from the ground state's. The net spin moment gives μ₀M = 0.46 T.", "The easy axis comes out as c. Spins at right angles to it, along a, cost 0.071 meV per magnetic atom more, so K = 0.114 MJ/m³, to within about 0.003 from the k-points and their smearing.", "Orbital moments within atomic spheres, in second variation, with the spins along c and then along a, and positive where parallel to the atom's spin: Fe 0.003 and 0.002 μB.", "The remaining notes are on the crystal's structure and ground state.", "The crystal lies 11 meV per atom above another structure of this formula, one built by analogy in space group P-1.", "The magnetic order is undecided, since the lowest states are too close to rank with confidence.", "The Fe ions lie on a symmetry axis and, by a rough count from the net moment, may have their d level partly filled. Uniform strains that split it led to no clearly lower state, but no run started from a Jahn–Teller distortion that alternates from ion to ion. So r²SCAN+U could have missed a gap that needs such a distortion, or an order of the orbitals or charges.", "The crystal comes out as a metal with its U, which suits insulators: a U favours moments, and an order of charges or orbitals that would open a gap can be missed."]}, "run_times": {"this_property": ["r²SCAN single point with force-theorem magnetic anisotropy (8 atoms, 432 k-points, spin-polarised): 36 s on 4 vCPUs (AMD EPYC).", "r²SCAN single point with force-theorem magnetic anisotropy (8 atoms, 432 k-points, 3,456-point k-mesh for the non-self-consistent bands, spin-polarised): 41 s on 16 vCPUs (AMD EPYC).", "pymatgen, Ewald sums of magnetic dipoles: 1 s on 4 vCPUs (AMD EPYC).", "Together these used 13 vCPU-minutes."]}}